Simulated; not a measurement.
{"formula": "BaSn5", "space_group": "P6/mmm", "property": "relaxed structure and ground state", "method": {"name": "LAK", "program": "VASP 6.6.1", "in_general": "The crystal is relaxed with density functional theory in VASP, a plane-wave PAW code, using LAK, a meta-GGA functional, with spin. DFT starts from a learned potential's guess (PET-MAD or PET-OMat) where that lies near the starting structure, and from the starting structure too where the guess goes far. A few collinear magnetic orders are tried wherever a moment survives, and the relaxation keeps the starting symmetry unless such an order lowers it. All this is at 0 K, for perfectly ordered crystals, without zero-point energy, spin–orbit coupling, a Hubbard U or long-range dispersion forces. VASP gives the energies, forces and stresses, and our own optimiser moves the atoms and the cell, with the stress corrected for the finite cutoff."}, "values": {"volume_Å3_per_atom": 32.44, "density_g_per_cm3": 6.24, "formation_energy_eV_per_atom": -0.124, "band_gap_eV": 0.0, "magnetic_order": "none"}, "structure": {"cell": {"a": 5.507, "c": 7.411}, "sites": [["Ba", "1a", 0, 0, 0], ["Sn", "1b", 0, 0, 0.5], ["Sn", "4h", "1/3", "2/3", 0.2941]], "relaxed_in": "LAK", "starting_structure": "a calculated one from the Materials Project", "before_relaxation": {"space_group": "P6/mmm", "cell": {"a": 5.387, "c": 7.313}, "sites": [["Ba", "1a", 0, 0, 0], ["Sn", "1b", 0, 0, 0.5], ["Sn", "4h", "1/3", "2/3", 0.296]]}}, "notes_on_the_results": {"notes": ["Relaxed BaSn₅: space group P6/mmm, 6 atoms in the primitive cell, 32.44 Å³ per atom, 6.24 g/cm³", "Neighbours: Ba has 14 Sn (2 at 3.71 and 12 at 3.85 Å). Sn1 has 12 Sn at 3.53 Å and 2 Ba at 3.71 Å. Sn2 has 7 Sn (1 at 3.05, 3 at 3.18 and 3 at 3.53 Å) and 3 Ba at 3.85 Å.", "Formation energy: −0.124 eV per atom, from bcc Ba (space group Im-3m) and grey Sn (space group Fd-3m).", "Magnetism: no moments survive from a start with parallel spins. The first, coarse run had moments, which died in the relaxation.", "Band gap (LAK): none, so it is a metal. The density of states at the Fermi level, averaged over about 0.1 eV, is 0.52 per eV per atom."]}, "run_times": {"this_calculation": ["VASP, LAK single point, 2 runs (6 atoms): 2.2 min (48 k-points, spin-polarised, light settings) and 4.1 min (294 k-points) on 4 vCPUs.", "The learned potential PET-OMat, finite-difference Hessian to precondition DFT's relaxation, 3 runs (6 atoms): 12 to 13 s each on 4 vCPUs (AMD EPYC), summing to 37 s.", "VASP, LAK relaxation, 3 runs (6 atoms): from 4.5 min (294 k-points, 4 steps) to 12 min (144 k-points, spin-polarised, 5 steps) on 16 vCPUs (Intel Xeon), summing to 27 min.", "VASP, LAK single point with band energies (6 atoms, 294 k-points, bands at 74 k-points): 3.8 min on 16 vCPUs (Intel Xeon).", "Together these used 8.7 vCPU-hours."]}}